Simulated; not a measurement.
{"formula": "CaCu2BS4", "space_group": "I-42m", "property": "optical response and colour of a metal", "method": {"name": "r²SCAN", "program": "dft", "known_error": "In our tests on 21 metals, its reflectance near 633 nm missed the measured one by 4 percentage points in the median, but by 19 to 28 in copper, TiN and AuAl₂, and in an earlier test by 38 in VN."}, "notes": ["The spectrum is that of independent particles, without local fields or spin–orbit coupling. The free electrons' damping isn't calculated, but taken as 0.1 eV. The transitions between bands are smeared by 0.1 eV, and their lifetimes, which would smooth peaks and dips, are left out.", "A reflectance is a flat surface's at normal incidence, and the colour is that of its mirror reflection in daylight. They and ε are means over polarisations. The film is free-standing and has that mean ε, and the sunlight is AM1.5G. The sphere is far smaller than the wavelength, and a value for a range is a mean over photon energy. The dip is the lowest clear local minimum from 390 to 750 nm, and its place is only rough.", "r²SCAN puts the filled d bands of Cu too high, so any transitions from them begin too low, in a true metal by some tenths of an eV.", "The lowest plasmon is taken as the first energy at which ε₁ rises through zero with an ε₂ under 2, or under 5 if that zero is sharp. The strongest peak of energy loss can lie far higher. Over 8 eV ε₁ often grazes zero, so the plasmon can be many eV wide, and another zero could have counted. Its energy hasn't been tested against measurement."], "values": {"unscreened_plasma_energy_of_free_electrons_eV": 2.35, "least_unscreened_plasma_energy_over_polarisations_eV": 2.24, "polarisation_of_plasmon_and_onset": "none, as they are those of the mean ε", "lowest_plasmon_eV": 19.15, "interband_onset_eV": null, "reflectance_percent": {"450 nm": 18, "550 nm": 14, "633 nm": 13, "650 nm": 13}, "permittivity_at_633_nm": {"ε1": 3.9, "ε2": 1.6}, "dip_in_reflectance": {"wavelength_nm": 720, "reflectance_percent": 11}, "interband_ε2": {"0.5 eV": 25, "0.75 eV": 12, "1 eV": 2.4, "1.25 eV": 2.6, "1.5 eV": 2.4, "2 eV": 1.5, "3 eV": 0.96, "5 eV": 7.0}, "colour_CIELAB": {"L*": 45, "a*": 3, "b*": -8, "C*": 8}, "sunlight_absorbed_by_an_opaque_piece_percent": 74, "daylight_through_a_10_nm_film_percent": 83, "width_of_hyperbolic_range_eV": 0.0, "absorption_of_a_small_sphere_in_water_um2_per_um3": {"400 to 700 nm": 4.0, "700 to 1350 nm": 15}, "mean_interband_ε2_from_800_to_2500_nm": 7.7}, "structure": {"cell": {"a": 6.021, "c": 7.351}, "sites": [["Ca", "2a", 0, 0, 0], ["Cu", "4d", 0, 0.5, 0.25], ["B", "2b", 0, 0, 0.5], ["S", "8i", 0.1864, 0.1864, 0.3531]], "relaxed_in": "r²SCAN", "starting_structure": "a calculated one from the Alexandria database"}, "ground_state": {"method": "r²SCAN", "program": "dft", "energy_above_hull_meV_per_atom": 36, "magnetic_order": "none"}, "notes_on_the_results": {"notes": ["The free electrons' plasma energy is 2.35 eV (2.4 across c and 2.2 along c). The mean ε₁ first rises through zero at 1.18 eV, but with an ε₂ of 2.8 that is too damped to count as a plasmon. With such a loss a zero counts only if its width is under a fifth of its energy, and this one's width is 0.42 eV. The lowest zero that is sharp, or has little loss, is the plasmon at 19.15 eV. By axis, the lowest plasmons are: none under 8 eV (a zero at 1.17 eV is too damped) across c and 1.23 eV along c.", "Up to 8 eV, the mean ε₂ of the transitions between bands has local peaks of 25 at 0.5 eV, 5.1 at 3.6 eV and 8.2 at 6.8 eV. It is already over 1 at 0.3 eV, the lowest energy that is looked at, so no onset is given. But it falls under 1 higher up. Counting only energies below 5 eV, it stays there longest from 2.41 eV, and that stretch ends at 3.01 eV. A clear window, in which it stays under 1 just above the plasmon, is looked for only where the plasmon lies under 5 eV.", "At 633 nm, depending on the polarisation, it reflects 14% across c and 12% along c, a contrast of 2 points.", "Between 0.5 and 5 eV, a small sphere of it in water absorbs with its most prominent peak at 1.04 eV, where its cross-section for each volume is 34 μm² per μm³ and ε is −3.4 + 3.1i for the polarisation that absorbs most. The sphere's plasmon needs ε₁ near −3.5 and a small ε₂.", "From 1.18 eV to 1.23 eV, ε₁ is negative for one polarisation and positive for another. But to count as hyperbolic it has to be larger in size than ε₂ in both, and no such range is 0.05 eV wide. Within that stretch it comes nearest at 1.21 eV, where ε is 0.58 + 3.5i across c and −0.22 + 1.4i along c."]}, "run_times": {"this_property": ["r²SCAN single point with independent-particle optics (8 atoms, 432 k-points, 84 bands, k·p interpolation between the k-points): 55 s on 4 vCPUs (AMD EPYC)."]}}